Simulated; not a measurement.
{"material": "amorphous Si₀.₈Hf₀.₂O₂ on InGaAs₂", "family": "amorphous insulators on silicon, germanium and other cubic channels", "design": {"channel": "InGaAs2", "host": "Si", "guest": "Hf", "share": 0.2, "nitrogen": 0}, "what": "one cell of amorphous Si₀.₈Hf₀.₂O₂", "formula": "Hf7O70Si28", "method": "Quenched from the melt with the learned potential PET-MAD, which also gave the vibrations, and relaxed with its cell in r²SCAN (our DFT code). The gap with vibrations is from one snapshot, so its difference from the gap at rest is noisy. A gap is at Γ. It passes over one filled level for every 20 anions, and up to as many empty ones that are spread over fewer than ten atoms. The optical permittivity is from r²SCAN in VASP.", "check_against_measurements": {"summary": "This method failed its check, against internal photoemission from one group on 12 channels and photoemission from seven groups on silicon. Between channels, a change in the insulator's conduction edge over the channel's valence edge was 0.68 eV off (root mean square), where 0.5 was allowed and predicting no change gives 0.70. A change of insulator was 0.69 eV off for electrons, against 0.64, and 0.87 for holes, against 0.92. Without silica, both were about twice as far off as predicting no change. Against internal photoemission, the conduction edges of insulators other than silica lay 0.5 eV too low on silicon, on average, and 0.5 eV too high on germanium. Barriers for holes were 0.7 eV too high on average, and Al₂O₃'s and HfO₂'s on silicon 0.9 to 2.3 eV too high. Nine of the alloy channels weren't compared, SiGe among them. The channel's gap, which the barrier for electrons subtracts, is unchecked, as are the density, the permittivity and the bonds.", "properties": {}}, "caveats": ["By our own rule, a cell is partly crystallised if its cations' strongest Bragg peak is over half a perfect crystal's. Glassy ones have 0.15 to 0.4 of it, and some lie between.", "The hybrid's gaps of these glasses can miss those of real films by about 2 eV either way. Silica's is 9.9 eV against a measured 8.9 (Afanas'ev and Stesmans, 2000)."], "quench_ps": 13.8, "partly_crystallised": false, "density_g_cm3": 3.177, "optical_permittivity_zz": 2.254, "gap_ev": {"r2scan": 5.958, "hse06": 7.127, "dielectric_dependent_pbe0": 9.738, "dielectric_dependent_pbe0_with_vibrations": 9.337}, "cations": {"Hf": {"anions_around": 5.571, "median_bond_angstrom": 2.011}, "Si": {"anions_around": 4.0, "median_bond_angstrom": 1.617}}, "largest_force_left_ev_angstrom": 0.031, "structure_from_learned_potential": {"lattice_angstrom": [[11.772, 0.0, 0.0], [0.0, 11.772, 0.0], [0.0, 0.0, 11.772]], "sites_fractional": [["O", 0.2427, 0.7299, 0.1497], ["O", 0.4059, 0.6177, 0.9077], ["O", 0.9859, 0.4036, 0.9793], ["O", 0.2633, 0.2501, 0.5886], ["O", 0.8873, 0.2206, 0.8894], ["O", 0.3157, 0.9203, 0.5229], ["O", 0.4248, 0.2087, 0.9715], ["Si", 0.0756, 0.9367, 0.9408], ["Si", 0.9352, 0.847, 0.3043], ["O", 0.0864, 0.3691, 0.555], ["Si", 0.8939, 0.5516, 0.4444], ["O", 0.8683, 0.8225, 0.4232], ["O", 0.6151, 0.5125, 0.6492], ["Si", 0.2147, 0.862, 0.4461], ["Si", 0.3423, 0.5492, 0.6061], ["O", 0.8348, 0.5657, 0.0523], ["Si", 0.4591, 0.0896, 0.6983], ["O", 0.3395, 0.0336, 0.7361], ["O", 0.3029, 0.5696, 0.2901], ["O", 0.6798, 0.7306, 0.3396], ["Si", 0.9239, 0.2881, 0.0089], ["Si", 0.6794, 0.8885, 0.0527], ["Si", 0.4376, 0.495, 0.962], ["O", 0.8197, 0.648, 0.7557], ["O", 0.6777, 0.7925, 0.5613], ["O", 0.211, 0.5817, 0.5897], ["Si", 0.9616, 0.5373, 0.0089], ["O", 0.2088, 0.2346, 0.03], ["O", 0.6841, 0.9178, 0.9183], ["O", 0.0336, 0.6806, 0.6885], ["Hf", 0.677, 0.6671, 0.6767], ["O", 0.8719, 0.5614, 0.3123], ["O", 0.5316, 0.4364, 0.8781], ["O", 0.7663, 0.1535, 0.2108], ["Si", 0.9599, 0.3833, 0.6054], ["O", 0.3353, 0.0988, 0.3883], ["Hf", 0.8033, 0.0414, 0.9076], ["O", 0.9178, 0.2639, 0.6603], ["O", 0.1327, 0.1962, 0.4201], ["Hf", 0.5695, 0.8473, 0.2649], ["O", 0.283, 0.7779, 0.3639], ["O", 0.3581, 0.8138, 0.8031], ["O", 0.4062, 0.643, 0.6788], ["Si", 0.9483, 0.6017, 0.7612], ["Si", 0.7534, 0.7531, 0.4545], ["Si", 0.4074, 0.0041, 0.4634], ["Hf", 0.5117, 0.0655, 0.9649], ["O", 0.548, 0.0676, 0.7988], ["O", 0.7214, 0.3132, 0.7576], ["O", 0.0188, 0.6004, 0.4794], ["Si", 0.1271, 0.1462, 0.0954], ["O", 0.1763, 0.1255, 0.221], ["Si", 0.3227, 0.703, 0.2559], ["Si", 0.3085, 0.2791, 0.9499], ["O", 0.1528, 0.9742, 0.3917], ["O", 0.4871, 0.4953, 0.0882], ["O", 0.9558, 0.4737, 0.7081], ["O", 0.4042, 0.5248, 0.4862], ["O", 0.7954, 0.6289, 0.509], ["O", 0.6736, 0.7678, 0.1141], ["O", 0.9901, 0.6005, 0.8902], ["O", 0.8904, 0.7673, 0.1985], ["Si", 0.184, 0.3021, 0.4873], ["Hf", 0.0772, 0.7348, 0.1434], ["O", 0.3632, 0.4303, 0.6834], ["O", 0.0492, 0.5764, 0.1052], ["O", 0.482, 0.0625, 0.5665], ["O", 0.2596, 0.3808, 0.4042], ["O", 0.9198, 0.9831, 0.2719], ["O", 0.6752, 0.1487, 0.0039], ["Hf", 0.7704, 0.6311, 0.1931], ["Si", 0.5517, 0.4326, 0.1933], ["O", 0.3716, 0.9771, 0.9483], ["O", 0.4537, 0.2373, 0.699], ["O", 0.9993, 0.2012, 0.0845], ["O", 0.326, 0.4143, 0.9653], ["O", 0.7873, 0.0989, 0.7515], ["O", 0.7927, 0.9682, 0.0888], ["Si", 0.8289, 0.2286, 0.7576], ["O", 0.9542, 0.9801, 0.8931], ["O", 0.8812, 0.4252, 0.5005], ["Si", 0.3244, 0.2977, 0.6981], ["O", 0.5702, 0.7229, 0.7929], ["Si", 0.7066, 0.2322, 0.1137], ["O", 0.5987, 0.3051, 0.1564], ["O", 0.5627, 0.9508, 0.1001], ["O", 0.2659, 0.2677, 0.8164], ["O", 0.1356, 0.79, 0.5313], ["O", 0.4604, 0.4117, 0.2965], ["Si", 0.7962, 0.0198, 0.2229], ["Si", 0.3577, 0.4712, 0.3661], ["Si", 0.1003, 0.6644, 0.57], ["Si", 0.3079, 0.9377, 0.8336], ["O", 0.453, 0.7312, 0.2305], ["Hf", 0.5741, 0.3807, 0.7327], ["O", 0.1228, 0.0254, 0.0348], ["O", 0.1714, 0.9321, 0.8416], ["O", 0.806, 0.3167, 0.0715], ["O", 0.6538, 0.5137, 0.2267], ["O", 0.4874, 0.9355, 0.3782], ["Si", 0.4354, 0.7016, 0.8011], ["O", 0.0576, 0.8178, 0.0025], ["Si", 0.2004, 0.0963, 0.353], ["O", 0.065, 0.8051, 0.3014], ["O", 0.7012, 0.9549, 0.291]]}, "structure_after_r2scan": {"lattice_angstrom": [[11.868, 0.256, 0.182], [0.256, 11.796, 0.175], [0.182, 0.175, 11.795]], "sites_fractional": [["O", 0.2451, 0.7321, 0.1489], ["O", 0.3963, 0.6113, 0.9005], ["O", 0.9854, 0.4022, 0.9788], ["O", 0.2712, 0.2521, 0.5903], ["O", 0.8873, 0.224, 0.8895], ["O", 0.3094, 0.9194, 0.5257], ["O", 0.4264, 0.2004, 0.9669], ["Si", 0.0814, 0.9424, 0.9519], ["Si", 0.9326, 0.8424, 0.3003], ["O", 0.0945, 0.3752, 0.5619], ["Si", 0.8974, 0.5525, 0.4485], ["O", 0.863, 0.8182, 0.4196], ["O", 0.6139, 0.5149, 0.6496], ["Si", 0.2126, 0.8663, 0.4479], ["Si", 0.3411, 0.5508, 0.605], ["O", 0.8425, 0.5655, 0.0589], ["Si", 0.4615, 0.088, 0.6934], ["O", 0.3422, 0.0388, 0.7372], ["O", 0.3014, 0.5779, 0.2971], ["O", 0.6787, 0.727, 0.3425], ["Si", 0.9221, 0.2888, 0.0066], ["Si", 0.6816, 0.8873, 0.0544], ["Si", 0.4334, 0.4901, 0.9598], ["O", 0.8148, 0.6461, 0.7583], ["O", 0.6716, 0.7936, 0.5605], ["O", 0.2094, 0.5814, 0.5878], ["Si", 0.9678, 0.5364, 0.0092], ["O", 0.2091, 0.228, 0.0278], ["O", 0.6862, 0.9228, 0.9202], ["O", 0.0255, 0.6797, 0.6836], ["Hf", 0.676, 0.6651, 0.6763], ["O", 0.8718, 0.5571, 0.3176], ["O", 0.527, 0.4277, 0.8747], ["O", 0.7565, 0.1498, 0.2058], ["Si", 0.9675, 0.385, 0.6126], ["O", 0.3305, 0.0963, 0.3869], ["Hf", 0.8057, 0.0438, 0.9105], ["O", 0.9285, 0.264, 0.6647], ["O", 0.1362, 0.2039, 0.4282], ["Hf", 0.5663, 0.8441, 0.2654], ["O", 0.2828, 0.7887, 0.3598], ["O", 0.3527, 0.8147, 0.7994], ["O", 0.3985, 0.6451, 0.6742], ["Si", 0.9449, 0.6014, 0.7624], ["Si", 0.7496, 0.7531, 0.4544], ["Si", 0.4018, 0.0008, 0.4646], ["Hf", 0.5161, 0.0566, 0.9574], ["O", 0.5513, 0.0597, 0.7897], ["O", 0.7231, 0.3133, 0.7522], ["O", 0.0191, 0.6033, 0.4769], ["Si", 0.1259, 0.146, 0.0989], ["O", 0.1698, 0.1342, 0.2264], ["Si", 0.3233, 0.709, 0.2557], ["Si", 0.3104, 0.2756, 0.9505], ["O", 0.1473, 0.9801, 0.3955], ["O", 0.4846, 0.5004, 0.0828], ["O", 0.9574, 0.4726, 0.7149], ["O", 0.4052, 0.524, 0.4856], ["O", 0.7956, 0.6295, 0.5131], ["O", 0.6785, 0.7657, 0.1159], ["O", 0.9891, 0.6026, 0.8888], ["O", 0.8929, 0.7611, 0.1992], ["Si", 0.1906, 0.3056, 0.491], ["Hf", 0.0813, 0.7285, 0.1431], ["O", 0.3659, 0.4307, 0.6824], ["O", 0.0575, 0.5722, 0.0989], ["O", 0.4768, 0.0582, 0.5613], ["O", 0.2649, 0.3833, 0.4051], ["O", 0.911, 0.9788, 0.268], ["O", 0.6753, 0.1506, 0.999], ["Hf", 0.7723, 0.6274, 0.1973], ["Si", 0.5513, 0.4377, 0.1874], ["O", 0.3811, 0.9704, 0.945], ["O", 0.4589, 0.2354, 0.6937], ["O", 0.9979, 0.2008, 0.0834], ["O", 0.3271, 0.4081, 0.9733], ["O", 0.7969, 0.1012, 0.7539], ["O", 0.7895, 0.9647, 0.0892], ["Si", 0.8341, 0.2302, 0.7583], ["O", 0.9606, 0.9901, 0.9074], ["O", 0.889, 0.4274, 0.5088], ["Si", 0.3298, 0.2988, 0.6972], ["O", 0.5614, 0.7175, 0.7887], ["Si", 0.7019, 0.2324, 0.1068], ["O", 0.5949, 0.309, 0.1501], ["O", 0.5623, 0.9492, 0.1012], ["O", 0.2713, 0.2723, 0.8176], ["O", 0.1318, 0.7896, 0.5276], ["O", 0.463, 0.4177, 0.2948], ["Si", 0.7878, 0.0158, 0.2214], ["Si", 0.3594, 0.4748, 0.3677], ["Si", 0.0969, 0.6643, 0.5663], ["Si", 0.3117, 0.941, 0.8347], ["O", 0.4536, 0.7325, 0.2298], ["Hf", 0.5738, 0.3793, 0.7281], ["O", 0.1257, 0.021, 0.0504], ["O", 0.1766, 0.946, 0.8507], ["O", 0.8016, 0.3155, 0.068], ["O", 0.6526, 0.5147, 0.2172], ["O", 0.4824, 0.9288, 0.3802], ["Si", 0.4277, 0.6987, 0.7956], ["O", 0.0646, 0.8181, 0.0048], ["Si", 0.1963, 0.1011, 0.3568], ["O", 0.064, 0.8056, 0.2964], ["O", 0.6934, 0.9507, 0.2897]]}, "run_times": ["r²SCAN and HSE06 on the channel's crystal in our DFT code (8 atoms): 279 s on 16 vCPUs (AMD EPYC).", "melt, quench and vibrations of the glass with PET-MAD, 6 runs (105 atoms): 878 to 936 s each on 4 vCPUs (Intel Xeon).", "r²SCAN relaxation of the glass in our DFT code, 6 runs (105 atoms): 92 to 231 s each on 16 vCPUs (AMD EPYC, Intel Xeon).", "levels of the glass in our DFT code, once with HSE06 and twice with dielectric-dependent PBE0, 6 runs (105 atoms): 227 to 608 s each on 16 vCPUs (AMD EPYC, Intel Xeon).", "melt and quench of the insulator on the channel with PET-MAD, 10 runs (250 atoms): 634 to 1,808 s each on 16 vCPUs (AMD EPYC, Intel Xeon).", "r²SCAN relaxation of the stack in our DFT code, 10 runs (250 atoms): 285 to 564 s each on 16 vCPUs (AMD EPYC, Intel Xeon)."]}